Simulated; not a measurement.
{"formula": "YPdF5", "space_group": "P-1", "property": "band gap under pressure", "method": {"name": "r²SCAN, from cells of slightly less and more volume with the shape and atoms relaxed, at 0 K", "program": "dft", "known_error": "In our tests of r²SCAN on nine mostly stiff crystals without moments, the gap's dE/d ln V was on average 1.0 eV from the measured one and its dE/dP 7 meV per GPa, though a soft crystal's error per GPa can be many times that."}, "notes": ["The remaining notes are on the crystal's structure and ground state.", "In our tests on compounds of Rh, Ir, Pd, Pt or Au with oxygen or a halogen, the gap in r²SCAN was typically 30 to 50% narrower than HSE06's, which may itself be too wide."], "caution": "Some of these results are doubtful; see the notes after them.", "structure": {"cell": {"a": 4.328, "b": 5.087, "c": 5.772, "alpha": 91.44, "beta": 99.2, "gamma": 112.87}, "sites": [["Y", "1a", 0, 0, 0], ["Pd", "1g", 0, 0.5, 0.5], ["F", "1d", 0.5, 0, 0], ["F", "2i", 0.1351, 0.3835, 0.8107], ["F", "2i", 0.1772, 0.252, 0.3438]], "relaxed_in": "r²SCAN", "starting_structure": "a calculated one from the Alexandria database"}, "values": {"gap_slope_with_pressure_meV_per_GPa": -38.7, "gap_slope_with_log_volume_eV": 0.72, "least_direct_gap_slope_with_log_volume_eV": 0.22, "hydrostatic_bulk_modulus_GPa": 18.7}, "ground_state": {"method": "r²SCAN", "program": "dft", "energy_above_hull_meV_per_atom": 117, "band_gap_eV": 1.82, "magnetic_order": "none"}, "notes_on_the_results": {"notes": ["With 2% less and more volume (steps of 0.02 in ln V), and the shape and atoms relaxed, the pressure changes by +0.43 and −0.32 GPa, which is a bulk modulus of 18.7 GPa. Each 1% of volume changes a by 0.11%, b by 0.44% and c by 0.11%, and the angles too.", "The r²SCAN gap changes by −14 meV when squeezed and by +15 meV when stretched, so dE/d ln V is 0.72 eV and dE/dP is −38.7 meV per GPa.", "The least direct gap changes by −4 meV when squeezed and by +5 meV when stretched, so its dE/d ln V is 0.22 eV and its dE/dP is −11.5 meV per GPa.", "A slope of under 1 eV in the volume is within the method's error, so even its sign is unsure."]}, "run_times": {"this_property": ["r²SCAN relaxation in a fixed cell, 11 runs (7 atoms, 350 k-points): from 10 s (2 steps) to 15 s (4 steps) on 16 vCPUs (AMD EPYC), summing to 2.4 min.", "r²SCAN single point with band energies, 3 runs (7 atoms, 80 k-points, bands at 118 k-points): 10 to 15 s each on 4 vCPUs (AMD EPYC), summing to 36 s.", "Together these used 41 vCPU-minutes."]}}